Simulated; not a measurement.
{"material": "amorphous Ge₁₆Ag₁₃Te₇₁", "nominal_atomic_percent": {"Ag": 13.0, "Ge": 16.0, "Te": 71.0}, "how_its_cells_were_made": "The learned potential PET-MAD-S 1.6 cooled 6 melts of about 100 atoms (starting temperature 900 to 1000 K) at 6.9 to 7.6 K/ps, under 1 GPa and with its pressure corrected to DFT's, to 45% of their starting temperature, and then to 300 K in a few ps. VASP, in r²SCAN+rVV10 without spin, then relaxed each glass's atoms and volume at 0 K. The melts were cooled under a load, which was chosen to bring six trial glasses near their measured densities. So fast a quench leaves more disorder than a real glass has, and the composition may really crystallise or unmix.", "cells": 6, "density": {"method": "The volume that VASP's r²SCAN+rVV10 gave after the learned potential's quench.", "known_error": "It was about 4% under the measured density in 32 chalcogenide glasses and films.", "g_per_cm3": 6.09}, "thermal_conductivity": {"method": "Calculated by the harmonic theory of Allen and Feldman, in r²SCAN+rVV10 without spin, by our plane-wave PAW DFT code. That relaxed each cell's atoms again at its volume, to 0.003 eV/Å, and found its force constants by perturbation theory, at 420 eV and Γ. They were interpolated to 4×4×4 wavevectors. The long-ranged forces of the Born charges are left out in every cell, where the filled and empty levels at that k-point, which may be a defect's, lie within 0.5 eV, and the levels there are smeared by 0.05 eV. A mode's diffusivity sums its couplings to the others by the heat flux, and we gave that sum's delta function a Gaussian's standard deviation of 0.27 to 0.29 meV, which is four spacings of the lower half of the modes. The modes have Bose–Einstein statistics, and the structure is frozen at every temperature. Anharmonicity, the long free paths of sound waves, any electrons' heat and a film's interfaces are left out.", "known_error": "It usually reads low, and it failed its check on changes. For about 35 chalcogenide glasses and films at room temperature, it gave a median of about 0.75 of the measured value, and 0.6 to 1.15 for eight in ten. Most bulk selenides read about 0.7, as did Ge₂Sb₂Te₅, the best-measured film, while one laboratory's films and two Te-rich glasses mostly read high. It followed the changes among bulk Ge–Ga–Se glasses, but among like tellurides it did worse than assuming none. Other temperatures are unchecked, and many such glasses soften or crystallise below 600 K.", "numerical_tests": "In tests on about ten chalcogenide cells, another k-point moved the value at 300 K by up to 4%, and the recommended 500 eV by about 1% at most. Leaving out the Born charges' forces lowered it by 2 to 6%. VASP's force constants, with our own sum, gave 7% more in one cell. Twice the atoms moved GeSe₂'s by −1 ± 3%.", "cautions": ["Some of these results are doubtful; see the notes after them."], "at_300_k_w_per_m_k": 0.152, "its_standard_error_over_the_cells": 0.003, "by_cell_at_300_k_w_per_m_k": {"1": 0.158, "2": 0.158, "3": 0.148, "4": 0.142, "5": 0.154, "6": 0.154}, "thermal_diffusivity_at_300_k_mm2_per_s": 0.119, "by_temperature_w_per_m_k": {"100 K": 0.144, "150 K": 0.149, "200 K": 0.151, "250 K": 0.152, "300 K": 0.152, "400 K": 0.153, "500 K": 0.153, "600 K": 0.153}, "notes_on_the_results": {"cautions": ["In cell 2, some interpolated modes away from Γ are imaginary, and are left out.", "In cell 2, halving or doubling the Gaussian changes the value at 100 K by 11%."]}}, "minimum_thermal_conductivity": {"method": "Cahill and Pohl's formula, for comparison, with the speeds of sound from Voigt's averages of VASP's r²SCAN+rVV10 elastic constants. For those a learned potential proposed how the ions follow a strain.", "known_error": "It reads high. For about 35 chalcogenides, the value at 300 K was a median 1.3 times the measured one, and 1.1 to 2.1 for eight in ten. Such cells' Young's moduli average about 14% under the measured ones, so the speeds are probably a little low.", "longitudinal_and_transverse_speeds_km_per_s": [2.5, 1.34], "at_300_k_w_per_m_k": 0.28, "at_high_temperature_w_per_m_k": 0.29}, "thermodynamics": {"method": "Our harmonic sums over the same r²SCAN+rVV10 modes of our DFT code, at constant volume.", "known_error": "They weren't checked against measurements. They leave out anharmonicity, expansion, the glass transition and the configurational entropy.", "heat_capacity_j_per_g_k": {"100 K": 0.179, "150 K": 0.196, "200 K": 0.204, "250 K": 0.208, "300 K": 0.21, "400 K": 0.212, "500 K": 0.213, "600 K": 0.213}, "vibrational_entropy_at_300_k_j_per_k_and_mole_of_atoms": 49.3, "zero_point_energy_mev_per_atom": 17.9}, "vibrations": {"method": "Our sums over the same harmonic r²SCAN+rVV10 modes and Allen–Feldman diffusivities of our DFT code, with the cells pooled. A participation ratio is 1 where all atoms share a mode's energy equally.", "known_error": "They weren't checked against measurements. In four cells of various glasses, VASP's wavenumbers agreed within about 5 cm⁻¹ (root mean square). So small a cell describes the lowest band poorly, and overstates a localised mode's participation ratio.", "columns": ["per cent of the modes", "their mean diffusivity in mm²/s", "per cent of the conductivity at 300 K", "their mean participation ratio at Γ"], "by_wavenumber_per_cm": {"0 to 20": [2.9, 0.492, 12.1, 0.35], "20 to 40": [13.0, 0.254, 28.2, 0.46], "40 to 60": [16.4, 0.19, 26.7, 0.49], "60 to 80": [14.7, 0.129, 16.2, 0.44], "80 to 100": [11.2, 0.077, 7.3, 0.33], "100 to 120": [10.2, 0.053, 4.5, 0.24], "120 to 140": [9.6, 0.038, 3.0, 0.2], "140 to 160": [7.7, 0.021, 1.3, 0.13], "160 to 180": [5.0, 0.009, 0.4, 0.07], "180 to 200": [3.1, 0.005, 0.1, 0.04], "200 to 220": [4.0, 0.006, 0.2, 0.04], "220 to 240": [2.2, 0.002, 0.0, 0.03], "240 to 260": [0.2, 0.0, 0.0, 0.02]}}, "run_times": ["r²SCAN+rVV10 relaxation, perturbation theory and Allen–Feldman sums in our DFT code, 6 runs (97 to 103 atoms): 3,275 to 4,802 s each on 16 vCPUs (AMD EPYC)."]}